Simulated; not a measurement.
{"subject": "A step of wet etching: the Si–O bond of Si(NH₂)(OH)₂–OSiH₃, attacked in water by water, helped by NH₃, with 3 further water molecules", "context": "The cluster is a free molecule that stands for one site of silicon oxynitride, with no lattice to hold it. The etchant is met in ammonia and the SC-1 clean. Clusters and etchants are crossed systematically, so this needn't be a workable etch, and one step's rate isn't a film's etch rate.", "cluster_smiles": "N[Si:1](O)(O)[O:2][SiH3]", "etchant_smiles": "[OH2:3].N", "numbered_atoms": "1 is the centre, 2 leaves it, and 3 or an atom like it attacks. Protons on N, O, S and halogens are free to move, so the names are of the starting forms.", "total_charge": 0, "method": {"search": "A learned potential (OrbMol-v2), with a correction for the solvent that we fitted to DFT, searched at random for the complexes, intermediates and saddles, with protons passing directly or by way of the other molecules. It kept only paths on which the named etchant breaks the named bond, though a water may bind the centre too, and which leave the cluster's other bonds whole. So an attack by another of the molecules, on another bond or on a capping group may be faster. Most of that search ran on a quicker network that we taught to copy the potential, which then refined the lowest. All structures are closed shells, so no path by way of radicals, or of the solid's own electrons and holes, was searched.", "structures_and_vibrations": "B3LYP-D4 in PySCF, in a C-PCM continuum of water with SMD's radii (but at least 2 Å for metals), then converged the lowest candidates, followed each saddle downhill to both its ends by relaxations in short steps, and gave the vibrations, by differences of its forces. Its basis is def2-SVP on H to F, and def2-TZVP on heavier atoms without the main groups' f functions, with diffuse functions on N, chalcogens and halogens. Every structure, vibration and energy here is from DFT or beyond. ", "energies": "Final energies are single points by PySCF, in the def2-TZVPD basis with density fitting, in SMD's continuum of water at 25 °C, with SMD18's radii for Br and I and at least 2 Å for each metal. Elements past Kr have def2's scalar-relativistic core potentials, and there is no other relativity, no spin–orbit coupling and no counterpoise correction. The second continuum is C-PCM, with 1.2 times the van der Waals radii (1.32 Å for H, and at least 2.4 Å for metals) and no surface tensions. The values in a vacuum are on the same structures. There most ions with two or more negative charges don't bind their last electrons, which only the basis holds in. CCSD(T) is a composite estimate of its basis limit in a vacuum, with ωB97M-V's solvation energy added: Hartree–Fock in quadruple zeta, MP2's correlation extrapolated from triple and quadruple zeta (both by PySCF), and Psi4's DLPNO-CCSD(T) less its local MP2 in triple zeta, with its normal cut-offs, but for a tight one on pairs and looser ones on triples. The bases are jun-cc-pV(n+d)Z for H, B to F and Al to Cl, cc-pwCVnZ for the d block, and aug-cc-pwCVnZ less its highest diffuse shell for the heavier p block, with core potentials from Cu on. The d block's outer cores and the heavier p block's d shells are correlated, and other cores are frozen. On 14 small reactions of ours, the local approximation was 0.014 eV (0.6% of their mean size) from canonical CCSD(T) on average, and at most 0.04 eV (3%), and bound every complex a little too weakly.", "charges_and_bond_orders": "Charges, Wiberg's bond orders (both in intrinsic atomic orbitals) and frontier levels are ωB97M-V's in SMD. Atoms are numbered by their lines in that point's own structure, and angles are in degrees.", "free_energies": "A free energy adds to each method's energy the zero-point and thermal terms of a rigid rotor and harmonic oscillator, with Grimme's free-rotor entropy for soft modes, at 1 mol/L. Each state is the lowest arrangement that was found for it, with no symmetry number or entropy of conformers, so values are for one bond. Changes of conformer and of hydrogen bonds, the moves of protons away from an intermediate's centre or within the reactants' and products' complexes, and a metal's uptake of water are all taken to be fast.", "barriers_and_rates": "The barrier is the largest rise in free energy along the path, from the separate reactants, their complex, or any intermediate that is reached before that rise's top. B3LYP-D4, with estimated thermal terms, judges which minima off the path are so reached. But where such a minimum seemed deep enough to raise the barrier, and its way in lay within about 30 kJ/mol of that top, ωB97M-V at 25 °C settles it for all methods. Every method's barrier is along the path that is lowest by ωB97M-V, which needn't be its own lowest. Rates are Eyring's, with no tunnelling or recrossing. The continuum is that of pure water at 25 °C at every temperature, which is a rough stand-in for a hot or concentrated bath, and its own entropy is counted in the energy. Bringing molecules together costs a gas's entropy here, so a barrier from the separate reactants probably grows too fast with temperature, by roughly 15 kJ/mol in 100 K, and these rates give no reliable activation energy."}, "known_errors": "These calculations missed their check against measurements, in every method. On 31 measured rates of molecules in water, ωB97M-V's barriers are 13 kJ/mol (17%) off on average, which is over a hundredfold in rate. It orders 49 of 53 clearly different pairs of molecules' rates rightly, but its differences are about as far off as the measured ones are large. Against 19 etch rates of Si, Ge and their compounds, each taken as one site's barrier, it's 27 kJ/mol (30%) off, and orders only 16 of 21 clear pairs rightly, so it doesn't predict selectivities. Its 22 activation energies are 30 kJ/mol (51%) too low on average. No molecule tested an oxidation, fluoride's attack on Si, or any bond of Si or Ge but Si–O, and nothing tested HfO₂, ZrO₂, a low-k film or any III–V compound but AlN. For Si–O bonds, ωB97M-V's barriers are 13 kJ/mol (19%) too high on average for four methylsiloxanes with H₃O⁺ and OH⁻, but 30 (30%) too low against six etch rates of silica. Water's own path also runs in such a bath, so a barrier above water's doesn't mean that this etchant slows the step. In our own tests, three new searches in place of the one, with an earlier and less thorough way of following them up, moved 102 barriers by 4 kJ/mol (6%) on average, 13 of them by over 10, and by at most 26. Converging and vibrating the structures again in a triple-zeta basis on every atom moved 21 smaller cases' barriers by 1.2 kJ/mol (1.4%) on average, and by at most 4. The forces leave out the grid's response. Adding it, on a finer grid, moved 34 structures' free energies by 0.3 kJ/mol on average (0.4% of a typical barrier), and by at most 3.", "separate_reactants": {"about": "The zero of every level is the cluster alone at 1 mol/L, and the etchant together with its waters at 1 mol/L, each in the continuum.", "cluster": {"centre": "Si2", "centre's_charge": 1.91, "centre's_neighbours": [{"atoms": "Si2–O5", "group": "O(Si), which leaves", "length_ang": 1.635, "bond_order": 0.7, "charge": -1.03, "hydrogen_bonds_accepted": 0}, {"atoms": "Si2–N1", "group": "NH₂", "length_ang": 1.692, "bond_order": 0.83, "charge": -1.07, "hydrogen_bonds_accepted": 0, "angle_from_the_leaving_atom": 117}, {"atoms": "Si2–O3", "group": "OH", "length_ang": 1.646, "bond_order": 0.73, "charge": -0.92, "hydrogen_bonds_accepted": 0, "angle_from_the_leaving_atom": 103}, {"atoms": "Si2–O4", "group": "OH", "length_ang": 1.642, "bond_order": 0.74, "charge": -0.92, "hydrogen_bonds_accepted": 0, "angle_from_the_leaving_atom": 107}], "highest_filled_eV": -10.074, "lowest_empty_eV": 0.682}, "etchant_with_its_waters": {"molecules": "NH₃ + 4 H₂O", "highest_filled_eV": -10.638, "imaginary_modes_counted_as_real_per_cm": ["34i"]}}, "mechanism": "associative: the centre takes a new group, and the bond breaks afterwards", "lowest_path_found": [{"point": "the reactants' complex", "molecules": "Si₂H₆NO₃⁻ + NH₄⁺ + 4 H₂O", "free_energy_at_25_C_kJ_per_mol": {"ωB97M-V": 22.9, "PBE0-D3(BJ)": 11.7, "r²SCAN-D4": 7.7, "LC-ωPBE-D3(BJ)": 22.3, "ωB97M-V in C-PCM": 26.7}, "energy_without_thermal_terms_by_ωB97M-V_kJ_per_mol": -54.6, "centre": "Si2", "centre's_charge": 1.84, "centre's_neighbours": [{"atoms": "Si2–O5", "group": "O(Si), which leaves", "length_ang": 1.659, "bond_order": 0.67, "charge": -1.03, "hydrogen_bonds_accepted": 0}, {"atoms": "Si2–N1", "group": "NH₂", "length_ang": 1.742, "bond_order": 0.71, "charge": -1.03, "hydrogen_bonds_accepted": 1, "angle_from_the_leaving_atom": 110}, {"atoms": "Si2–O3", "group": "OH", "length_ang": 1.654, "bond_order": 0.73, "charge": -0.95, "hydrogen_bonds_accepted": 0, "angle_from_the_leaving_atom": 102}, {"atoms": "Si2–O4", "group": "O", "length_ang": 1.591, "bond_order": 0.94, "charge": -1.09, "hydrogen_bonds_accepted": 2, "angle_from_the_leaving_atom": 112}]}, {"point": "saddle 1", "what": "Between the two ends of its descents, Si2–O11 forms and H29 moves from O11 to N8.", "unstable_mode_per_cm": "149i", "that_mode_mostly_changes": ["Si2–O11"], "free_energy_at_25_C_kJ_per_mol": {"ωB97M-V": 45.6, "PBE0-D3(BJ)": 44.3, "r²SCAN-D4": 36.1, "LC-ωPBE-D3(BJ)": 43.5, "ωB97M-V in C-PCM": 56.3}, "energy_without_thermal_terms_by_ωB97M-V_kJ_per_mol": -17.9, "centre": "Si2", "centre's_charge": 1.84, "centre's_neighbours": [{"atoms": "Si2–O5", "group": "O(Si), which leaves", "length_ang": 1.64, "bond_order": 0.69, "charge": -1.02, "hydrogen_bonds_accepted": 0}, {"atoms": "Si2–N1", "group": "NH₃", "length_ang": 1.908, "bond_order": 0.46, "charge": -0.77, "hydrogen_bonds_accepted": 0, "angle_from_the_leaving_atom": 93}, {"atoms": "Si2–O3", "group": "O", "length_ang": 1.581, "bond_order": 0.95, "charge": -1.04, "hydrogen_bonds_accepted": 3, "angle_from_the_leaving_atom": 120}, {"atoms": "Si2–O4", "group": "OH", "length_ang": 1.653, "bond_order": 0.73, "charge": -0.91, "hydrogen_bonds_accepted": 0, "angle_from_the_leaving_atom": 115}, {"atoms": "Si2–O11", "group": "OH₂", "length_ang": 2.261, "bond_order": 0.23, "charge": -0.75, "hydrogen_bonds_accepted": 0, "angle_from_the_leaving_atom": 87}], "other_changing_bonds": [{"atoms": "O11–H29", "length_ang": 1.032, "bond_order": 0.65}], "other_imaginary_modes_counted_as_real_per_cm": ["34i"]}, {"point": "intermediate 1", "what": "an adduct", "molecules": "Si₂H₈NO₄⁻ + NH₄⁺ + 3 H₂O", "free_energy_at_25_C_kJ_per_mol": {"ωB97M-V": 15.3, "PBE0-D3(BJ)": 10.9, "r²SCAN-D4": -0.3, "LC-ωPBE-D3(BJ)": 9.4, "ωB97M-V in C-PCM": 26.5}, "energy_without_thermal_terms_by_ωB97M-V_kJ_per_mol": -60.5, "centre": "Si2", "centre's_charge": 1.82, "centre's_neighbours": [{"atoms": "Si2–O5", "group": "O(Si), which leaves", "length_ang": 1.761, "bond_order": 0.54, "charge": -1.01, "hydrogen_bonds_accepted": 1}, {"atoms": "Si2–N1", "group": "NH₃", "length_ang": 2.073, "bond_order": 0.36, "charge": -0.77, "hydrogen_bonds_accepted": 0, "angle_from_the_leaving_atom": 174}, {"atoms": "Si2–O3", "group": "O", "length_ang": 1.623, "bond_order": 0.82, "charge": -1.02, "hydrogen_bonds_accepted": 3, "angle_from_the_leaving_atom": 97}, {"atoms": "Si2–O4", "group": "OH", "length_ang": 1.683, "bond_order": 0.69, "charge": -0.91, "hydrogen_bonds_accepted": 0, "angle_from_the_leaving_atom": 91}, {"atoms": "Si2–O9", "group": "OH", "length_ang": 1.687, "bond_order": 0.68, "charge": -0.93, "hydrogen_bonds_accepted": 0, "angle_from_the_leaving_atom": 93}]}, {"point": "saddle 2", "what": "Between the two ends of its descents, Si2–O5 breaks.", "unstable_mode_per_cm": "139i", "that_mode_mostly_changes": ["Si2–O5"], "free_energy_at_25_C_kJ_per_mol": {"ωB97M-V": 58.7, "PBE0-D3(BJ)": 53.2, "r²SCAN-D4": 41.6, "LC-ωPBE-D3(BJ)": 54.8, "ωB97M-V in C-PCM": 72.4}, "energy_without_thermal_terms_by_ωB97M-V_kJ_per_mol": -17.3, "centre": "Si2", "centre's_charge": 1.83, "centre's_neighbours": [{"atoms": "Si2–O5", "group": "O(Si), which leaves", "length_ang": 2.393, "bond_order": 0.19, "charge": -1.02, "hydrogen_bonds_accepted": 2}, {"atoms": "Si2–N1", "group": "NH₃", "length_ang": 1.903, "bond_order": 0.46, "charge": -0.77, "hydrogen_bonds_accepted": 0, "angle_from_the_leaving_atom": 170}, {"atoms": "Si2–O3", "group": "OH", "length_ang": 1.648, "bond_order": 0.74, "charge": -0.93, "hydrogen_bonds_accepted": 0, "angle_from_the_leaving_atom": 85}, {"atoms": "Si2–O4", "group": "O", "length_ang": 1.583, "bond_order": 0.95, "charge": -1.07, "hydrogen_bonds_accepted": 2, "angle_from_the_leaving_atom": 89}, {"atoms": "Si2–O9", "group": "OH", "length_ang": 1.656, "bond_order": 0.73, "charge": -0.91, "hydrogen_bonds_accepted": 0, "angle_from_the_leaving_atom": 81}]}, {"point": "the products' complex", "molecules": "SiH₅NO₃ + SiH₃O⁻ + NH₄⁺ + 3 H₂O", "free_energy_at_25_C_kJ_per_mol": {"ωB97M-V": 29.3, "PBE0-D3(BJ)": 13.8, "r²SCAN-D4": 10.3, "LC-ωPBE-D3(BJ)": 25.1, "ωB97M-V in C-PCM": 31.1}, "energy_without_thermal_terms_by_ωB97M-V_kJ_per_mol": -41.7, "centre": "Si2", "centre's_charge": 1.89, "centre's_neighbours": [{"atoms": "Si2–O5", "group": "O(Si), which leaves", "length_ang": 3.671, "bond_order": 0, "charge": -1.03, "hydrogen_bonds_accepted": 3}, {"atoms": "Si2–N1", "group": "NH₂", "length_ang": 1.728, "bond_order": 0.75, "charge": -1.03, "hydrogen_bonds_accepted": 1}, {"atoms": "Si2–O3", "group": "OH", "length_ang": 1.654, "bond_order": 0.73, "charge": -0.92, "hydrogen_bonds_accepted": 0}, {"atoms": "Si2–O4", "group": "OH", "length_ang": 1.621, "bond_order": 0.8, "charge": -0.96, "hydrogen_bonds_accepted": 0}, {"atoms": "Si2–O7", "group": "OH", "length_ang": 1.639, "bond_order": 0.75, "charge": -0.93, "hydrogen_bonds_accepted": 1}]}], "another_path": {"mechanism": "associative: the centre takes a new group, and the bond breaks afterwards", "points": ["the reactants' complex", "saddle 1", "intermediate 1", {"point": "saddle 3", "what": "Between the two ends of its descents, H22 moves from N8 to O3.", "unstable_mode_per_cm": "576i", "that_mode_mostly_changes": ["O3–H22", "N8–H22"], "free_energy_at_25_C_kJ_per_mol": {"ωB97M-V": 7.7, "PBE0-D3(BJ)": 2.7, "r²SCAN-D4": -9.0, "LC-ωPBE-D3(BJ)": 1.3, "ωB97M-V in C-PCM": 18.4}, "energy_without_thermal_terms_by_ωB97M-V_kJ_per_mol": -60.5, "note": "By ωB97M-V, with the thermal terms, it lies under a neighbouring minimum, and so is no barrier from that side.", "centre": "Si2", "centre's_charge": 1.83, "centre's_neighbours": [{"atoms": "Si2–O5", "group": "O(Si), which leaves", "length_ang": 1.755, "bond_order": 0.55, "charge": -1.02, "hydrogen_bonds_accepted": 1}, {"atoms": "Si2–N1", "group": "NH₃", "length_ang": 2.054, "bond_order": 0.38, "charge": -0.76, "hydrogen_bonds_accepted": 0, "angle_from_the_leaving_atom": 175}, {"atoms": "Si2–O3", "group": "O", "length_ang": 1.634, "bond_order": 0.78, "charge": -0.98, "hydrogen_bonds_accepted": 3, "angle_from_the_leaving_atom": 97}, {"atoms": "Si2–O4", "group": "OH", "length_ang": 1.681, "bond_order": 0.69, "charge": -0.91, "hydrogen_bonds_accepted": 0, "angle_from_the_leaving_atom": 91}, {"atoms": "Si2–O9", "group": "OH", "length_ang": 1.684, "bond_order": 0.69, "charge": -0.93, "hydrogen_bonds_accepted": 0, "angle_from_the_leaving_atom": 93}], "other_changing_bonds": [{"atoms": "O3–H22", "length_ang": 1.286, "bond_order": 0.35}, {"atoms": "N8–H22", "length_ang": 1.22, "bond_order": 0.51}]}, {"point": "intermediate 2", "what": "an adduct", "molecules": "Si₂H₉NO₄ + NH₃ + 3 H₂O", "free_energy_at_25_C_kJ_per_mol": {"ωB97M-V": -3.4, "PBE0-D3(BJ)": -2.5, "r²SCAN-D4": -11.2, "LC-ωPBE-D3(BJ)": -3.9, "ωB97M-V in C-PCM": 4.2}, "energy_without_thermal_terms_by_ωB97M-V_kJ_per_mol": -86.1, "centre": "Si2", "centre's_charge": 1.84, "centre's_neighbours": [{"atoms": "Si2–O5", "group": "O(Si), which leaves", "length_ang": 1.735, "bond_order": 0.57, "charge": -1.02, "hydrogen_bonds_accepted": 1}, {"atoms": "Si2–N1", "group": "NH₃", "length_ang": 2.014, "bond_order": 0.4, "charge": -0.76, "hydrogen_bonds_accepted": 0, "angle_from_the_leaving_atom": 176}, {"atoms": "Si2–O3", "group": "OH", "length_ang": 1.688, "bond_order": 0.67, "charge": -0.9, "hydrogen_bonds_accepted": 1, "angle_from_the_leaving_atom": 93}, {"atoms": "Si2–O4", "group": "OH", "length_ang": 1.672, "bond_order": 0.71, "charge": -0.9, "hydrogen_bonds_accepted": 0, "angle_from_the_leaving_atom": 93}, {"atoms": "Si2–O9", "group": "OH", "length_ang": 1.661, "bond_order": 0.72, "charge": -0.92, "hydrogen_bonds_accepted": 1, "angle_from_the_leaving_atom": 96}]}, {"point": "saddle 4", "what": "Between the two ends of its descents, Si2–O5 breaks.", "unstable_mode_per_cm": "130i", "that_mode_mostly_changes": ["Si2–O5"], "free_energy_at_25_C_kJ_per_mol": {"ωB97M-V": 61.6, "PBE0-D3(BJ)": 53.3, "r²SCAN-D4": 43.4, "LC-ωPBE-D3(BJ)": 59.9, "ωB97M-V in C-PCM": 65.9}, "energy_without_thermal_terms_by_ωB97M-V_kJ_per_mol": -9.5, "centre": "Si2", "centre's_charge": 1.88, "centre's_neighbours": [{"atoms": "Si2–O5", "group": "O(Si), which leaves", "length_ang": 2.523, "bond_order": 0.15, "charge": -1.07, "hydrogen_bonds_accepted": 1}, {"atoms": "Si2–N1", "group": "NH₃", "length_ang": 1.854, "bond_order": 0.52, "charge": -0.79, "hydrogen_bonds_accepted": 0, "angle_from_the_leaving_atom": 169}, {"atoms": "Si2–O3", "group": "OH", "length_ang": 1.623, "bond_order": 0.8, "charge": -0.93, "hydrogen_bonds_accepted": 0, "angle_from_the_leaving_atom": 86}, {"atoms": "Si2–O4", "group": "OH", "length_ang": 1.618, "bond_order": 0.78, "charge": -0.93, "hydrogen_bonds_accepted": 1, "angle_from_the_leaving_atom": 87}, {"atoms": "Si2–O9", "group": "OH", "length_ang": 1.639, "bond_order": 0.76, "charge": -0.92, "hydrogen_bonds_accepted": 0, "angle_from_the_leaving_atom": 74}]}, "the products' complex"]}, "net_reaction": {"about": "That bond's reaction with the neutral reagent, between separate molecules in the continuum with no explicit water, each at 1 mol/L but for water, which is pure. Against eight measured equilibria, ωB97M-V's net reactions are 28 kJ/mol (109%) too favourable for the four in which HF replaces a borate's OH, and 6 (47%) off on average for the rest.", "smiles": "N[Si](O)(O)O[SiH3] + O >> N[Si](O)(O)O + O[SiH3]", "free_energy_at_25_C_kJ_per_mol": {"ωB97M-V": 5.2, "PBE0-D3(BJ)": 5.5, "r²SCAN-D4": 4.6, "LC-ωPBE-D3(BJ)": 6.9, "CCSD(T)": 7.3, "ωB97M-V in C-PCM": 5.9}, "energy_without_thermal_terms_by_ωB97M-V_kJ_per_mol": 19.2}, "other_saddles_or_held_points": {"about": "These are the structures' own B3LYP-D4 energies, with no thermal terms, above the reactants' complex. None is on the paths above.", "list": [{"between": ["intermediate 1", "an adduct"], "is_a_saddle": true, "energy_kJ_per_mol": 46.9, "changing_bonds_ang": ["N–H 1.37", "O–H 1.14"]}, {"between": ["the reactants' complex", "an adduct"], "is_a_saddle": true, "energy_kJ_per_mol": 50.9, "changing_bonds_ang": ["Si–O 2.33"]}, {"between": ["intermediate 2", "an adduct"], "is_a_saddle": true, "energy_kJ_per_mol": 57.8, "changing_bonds_ang": ["N–H 1.23", "O–H 1.29"]}, {"between": ["the products' complex", "an adduct"], "is_a_saddle": true, "energy_kJ_per_mol": 60.2, "changing_bonds_ang": ["Si–O 2.36"]}, {"between": ["the reactants' complex", "an adduct"], "is_a_saddle": true, "energy_kJ_per_mol": 65.6, "changing_bonds_ang": ["Si–O 1.95", "N–H 1.34", "O–H 1.17"]}]}, "starts_in_the_search": 9994, "series": ["Si–OSiH₃, with OH or NH₂ on the centre, in which what changes is the number of NH₂ groups on the centre", "Si(NH₂)(OH)₂–OSiH₃ with each etchant"], "structures_ang": {"the separate cluster": ["N 1.015 1.491 1.122", "Si -0.299 0.729 0.376", "O -1.072 -0.232 1.466", "O -1.220 1.950 -0.220", "O 0.027 -0.289 -0.861", "Si 0.320 -1.846 -1.307", "H 1.499 2.260 0.663", "H 1.644 0.965 1.724", "H -1.303 0.148 2.327", "H -1.840 1.751 -0.938", "H -0.870 -2.689 -1.037", "H 0.619 -1.855 -2.758", "H 1.481 -2.383 -0.555"], "the reactants' complex": ["N -0.502 -1.416 1.322", "Si -1.237 -0.865 -0.158", "O -2.377 0.252 0.277", "O -0.120 -0.339 -1.163", "O -2.162 -2.070 -0.826", "Si -2.225 -3.017 -2.164", "O 2.361 -1.038 -0.705", "N 0.599 2.205 -0.856", "O -1.165 2.453 1.454", "O 0.723 0.839 2.500", "O 2.846 1.226 0.693", "H -1.140 -1.797 2.022", "H 0.271 -2.075 1.209", "H -2.037 1.066 0.716", "H 0.286 1.190 -1.054", "H -3.356 -3.962 -2.006", "H -2.441 -2.200 -3.385", "H -0.966 -3.789 -2.327", "H 1.400 -0.808 -0.922", "H 2.808 -1.117 -1.560", "H 1.533 2.166 -0.417", "H 0.631 2.764 -1.712", "H 1.520 0.997 1.947", "H -0.063 2.622 -0.182", "H -1.613 3.029 2.090", "H 0.316 0.012 2.117", "H -0.469 1.953 1.964", "H 3.773 1.345 0.947", "H 2.806 0.374 0.180"], "saddle 1": ["N 0.230 1.872 2.228", "Si -0.161 1.202 0.485", "O 0.996 0.132 0.348", "O -0.059 2.727 -0.144", "O -1.667 0.720 0.919", "Si -2.962 -0.228 0.579", "O 0.527 -2.456 0.776", "N -0.611 -1.930 -2.120", "O 3.142 0.087 1.927", "O 2.495 -0.167 -1.828", "O -0.729 0.680 -1.640", "H 1.168 2.281 2.283", "H 0.196 1.125 2.930", "H -0.429 2.595 2.535", "H -0.130 2.783 -1.108", "H -2.541 -1.628 0.333", "H -3.681 0.281 -0.615", "H -3.868 -0.185 1.750", "H 0.707 -1.483 0.631", "H 1.402 -2.856 0.876", "H -1.513 -2.378 -2.295", "H -0.224 -2.344 -1.266", "H 0.006 -2.189 -2.893", "H 2.342 0.127 1.331", "H 3.817 0.607 1.468", "H 1.898 -0.040 -1.036", "H 1.917 -0.024 -2.591", "H -1.562 1.019 -2.001", "H -0.704 -0.328 -1.860"], "intermediate 1": ["N 1.499 0.697 2.300", "Si 1.044 -0.050 0.421", "O -0.475 0.482 0.630", "O 2.224 0.971 -0.210", "O 0.803 -0.800 -1.154", "Si 1.453 -0.551 -2.630", "O -2.184 -1.381 1.451", "N -2.015 0.607 -1.420", "O 1.522 -1.504 1.131", "O -1.139 2.773 1.752", "O -1.343 -2.584 -0.986", "H 0.901 0.237 2.991", "H 1.311 1.700 2.382", "H -2.129 -0.340 -1.795", "H -0.557 -2.003 -1.095", "H 1.192 0.822 -3.139", "H 0.814 -1.511 -3.569", "H 2.921 -0.788 -2.662", "H -1.836 -1.825 2.238", "H -1.516 -0.666 1.234", "H -1.646 1.214 -2.158", "H -1.312 0.567 -0.539", "H -2.932 0.962 -1.135", "H 2.658 1.596 0.385", "H 1.498 -2.238 0.500", "H -0.858 1.908 1.325", "H -0.642 3.455 1.278", "H -1.718 -2.291 -0.127", "H 2.466 0.542 2.600"], "saddle 2": ["N -0.562 -1.214 2.886", "Si -0.483 -0.469 1.137", "O -0.697 -1.929 0.405", "O 0.959 0.184 1.166", "O -0.792 0.435 -1.057", "Si -0.199 1.901 -1.406", "O -3.216 -0.370 -1.826", "N 2.627 -0.585 -0.707", "O -1.855 0.417 1.409", "O 0.322 -1.621 -2.179", "O 1.453 2.579 2.172", "H 0.208 -1.872 3.043", "H -1.432 -1.724 3.073", "H -0.429 -2.002 -0.535", "H 1.242 1.680 1.781", "H -0.832 2.467 -2.637", "H -0.437 2.894 -0.316", "H 1.272 1.890 -1.663", "H -2.311 -0.056 -1.543", "H -3.366 -1.172 -1.306", "H 1.969 -0.241 0.094", "H 2.044 -1.057 -1.419", "H 3.109 0.209 -1.140", "H 3.325 -1.242 -0.345", "H -2.171 0.860 0.607", "H -0.144 -0.766 -1.918", "H -0.072 -1.907 -3.015", "H 0.950 3.203 1.628", "H -0.482 -0.492 3.610"], "the products' complex": ["N 1.336 0.772 -2.505", "Si -0.167 0.017 -2.105", "O -0.997 -0.550 -3.419", "O 0.067 -1.325 -1.225", "O 0.205 -1.190 1.342", "Si 1.244 -2.108 2.173", "O -1.001 1.191 -1.324", "N 0.419 1.474 1.253", "O -2.406 -1.254 1.627", "O 2.845 1.552 -0.248", "O -3.329 0.451 -0.259", "H 1.992 0.190 -3.029", "H 1.265 1.674 -2.982", "H -1.139 0.059 -4.158", "H 0.152 -1.269 -0.211", "H 2.011 -3.038 1.289", "H 2.255 -1.287 2.908", "H 0.561 -2.957 3.197", "H -1.902 0.957 -0.960", "H -0.252 1.741 0.518", "H 1.375 1.650 0.884", "H 0.319 0.421 1.410", "H 0.249 2.006 2.111", "H -1.401 -1.245 1.567", "H -2.611 -0.995 2.538", "H 3.404 0.802 0.006", "H 2.344 1.238 -1.050", "H -3.034 -0.151 0.478", "H -3.805 1.175 0.176"], "saddle 3": ["N 1.470 0.714 2.253", "Si 1.061 -0.053 0.392", "O -0.465 0.504 0.565", "O 2.258 0.945 -0.237", "O 0.820 -0.816 -1.171", "Si 1.446 -0.577 -2.659", "O -2.184 -1.357 1.474", "N -1.959 0.652 -1.440", "O 1.498 -1.503 1.129", "O -1.247 2.698 1.852", "O -1.300 -2.639 -0.922", "H 0.845 0.282 2.939", "H 1.306 1.723 2.313", "H -2.096 -0.280 -1.841", "H -0.543 -2.030 -1.070", "H 1.186 0.796 -3.167", "H 0.786 -1.538 -3.582", "H 2.911 -0.824 -2.711", "H -1.834 -1.777 2.273", "H -1.523 -0.648 1.242", "H -1.579 1.262 -2.168", "H -1.207 0.578 -0.482", "H -2.874 1.019 -1.165", "H 2.693 1.576 0.352", "H 1.473 -2.248 0.512", "H -0.921 1.885 1.370", "H -0.756 3.432 1.456", "H -1.689 -2.314 -0.083", "H 2.425 0.540 2.578"], "intermediate 2": ["N 1.209 1.458 1.992", "Si 0.728 0.940 0.106", "O -0.595 1.955 0.368", "O 2.167 1.592 -0.442", "O 0.208 0.534 -1.499", "Si 0.940 0.428 -2.957", "O -2.737 0.409 1.462", "N 0.236 -2.684 -0.976", "O 0.711 -0.615 0.689", "O -0.979 -1.397 2.667", "O -2.473 -0.428 -1.284", "H 0.466 1.178 2.639", "H 1.336 2.467 2.116", "H 0.924 -2.785 -1.726", "H -1.550 -0.128 -1.420", "H -0.024 -0.194 -3.899", "H 2.161 -0.419 -2.909", "H 1.318 1.763 -3.490", "H -2.227 -0.265 1.968", "H -2.052 1.066 1.222", "H -0.673 -2.557 -1.426", "H -1.105 2.103 -0.442", "H 0.202 -3.581 -0.487", "H 2.801 1.947 0.195", "H 0.535 -1.362 0.021", "H -0.646 -1.095 3.525", "H -0.292 -1.119 2.009", "H -2.652 -0.213 -0.344", "H 2.065 1.002 2.322"], "saddle 4": ["N -0.787 -1.347 2.239", "Si -0.741 -0.706 0.499", "O -0.931 -2.121 -0.274", "O 0.740 -0.055 0.479", "O -1.090 0.379 -1.751", "Si -0.317 1.723 -2.192", "O -0.386 0.950 3.880", "N 2.401 -0.811 -1.360", "O -2.025 0.298 0.675", "O -0.899 -1.871 -2.942", "O 1.099 2.213 1.933", "H -0.052 -2.042 2.413", "H -1.680 -1.796 2.474", "H -0.939 -2.145 -1.269", "H 1.019 1.441 1.321", "H -1.028 2.453 -3.291", "H -0.182 2.705 -1.071", "H 1.068 1.481 -2.703", "H 0.156 1.491 3.254", "H 0.181 0.819 4.655", "H 1.421 -0.343 -0.279", "H 1.890 -1.186 -2.163", "H 2.986 -0.049 -1.712", "H 3.031 -1.547 -1.033", "H -2.184 0.704 -0.203", "H -1.004 -0.910 -2.615", "H -1.737 -2.096 -3.374", "H 0.634 2.935 1.483", "H -0.644 -0.569 2.925"]}, "run_times": ["search by a learned potential (OrbMol-v2) plus a model of solvation (29 atoms): 649 s on 32 vCPUs (AMD EPYC).", "convergence of saddles, with the descents to their ends, by B3LYP-D4 in C-PCM water, in PySCF, 9 runs (29 atoms): 358 to 775 s each on 8 vCPUs (AMD EPYC, Intel Xeon).", "relaxation of the lowest candidates by B3LYP-D4 in C-PCM water, in PySCF, 4 runs (29 atoms): 419 to 601 s each on 8 vCPUs (AMD EPYC, Intel Xeon).", "vibrations by B3LYP-D4 in C-PCM water, in PySCF, 8 runs (29 atoms): 811 to 1,377 s each on 16 vCPUs (AMD EPYC, Intel Xeon).", "def2-TZVPD single points in PySCF, in four functionals in SMD water, and in ωB97M-V also in C-PCM and a vacuum, 15 runs (3 to 29 atoms): 18 to 1,652 s each on 4 vCPUs (AMD EPYC, Intel Xeon).", "search by a learned potential (OrbMol-v2) plus a model of solvation, 2 runs (13 to 16 atoms): 108 to 433 s each on 16 vCPUs (AMD EPYC).", "relaxation of the lowest candidates by B3LYP-D4 in C-PCM water, in PySCF, 5 runs (3 to 16 atoms): 17 to 188 s each on 4 vCPUs (AMD EPYC).", "vibrations by B3LYP-D4 in C-PCM water, in PySCF, 5 runs (3 to 16 atoms): 7 to 267 s each on 4 vCPUs (AMD EPYC).", "search by a learned potential (OrbMol-v2) plus a model of solvation, 3 runs (3 to 10 atoms): 10 to 237 s each on 4 vCPUs (AMD EPYC)."]}